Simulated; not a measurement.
{"title": "SiH₂(g) + H* → SiH₃*, at a surface Si atom on H-covered Si(001)-2×1, strained by −3.0% in its plane", "sort": "insertion in a surface bond", "process": "epitaxy on Si from the vapour, or its doping, pretreatment or contamination", "equation": "SiH₂(g) + H* → SiH₃*", "surface": "H-covered Si(001)-2×1, strained by −3.0% in its plane: rows of dimers, eight to a cell. Each dangling bond bears H. The site is a surface Si atom. In the equation, * marks a group on the surface.", "molecules": ["silylene"], "series": [{"series": "insertion in a surface bond, as the strain changes (reaction: SiH₂(g) + H* → SiH₃*; crystal: Si; face: (001)-2×1; cover of the other sites: H; at a surface Si atom)", "what_changes": "the strain", "here": "strained by −3.0% in its plane"}, {"series": "insertion in a surface bond, as the reaction changes (crystal: Si; face: (001)-2×1; cover of the other sites: H; strain: strained by −3.0% in its plane; at a surface Si atom)", "what_changes": "the reaction", "here": "SiH₂(g) + H* → SiH₃*"}], "method": {"slab": "The slab has 7 atomic layers, and was built, before its strain, at the bulk's r²SCAN+rVV10 lattice constants. Its lowest two layers are held, as is the underside's ending of H. The top's reconstruction and cover were chosen, and weren't tested against others. For this record DFT relaxed all but the 64 held atoms of the slab's 160 (Si₁₁₂H₄₈), in a periodic cell of 14.91 by 14.91 Å at 90° (2.22 nm²) that is 27.5 Å high.", "dft": "Plane-wave PAW DFT in our DFT code, with a cutoff of 510 eV (around which the plane waves fade out), the single k-point (0.25, 0.25), Gaussian smearing of 0.02 eV and a dipole correction. Each gas is one molecule in a box, at the same cutoff. Structures were converged on r²SCAN+rVV10's own forces, to 0.03 eV/Å unless a doubt says otherwise, by our optimiser, in which a learned potential only chooses the next point. Each energy is then a single point with a search for lower electronic states, magnetic ones included. The values in HSE06-D3(BJ), rev-vdW-DF2, RPBE and ωB97M-V are such single points on r²SCAN+rVV10's structures, and not those methods' own minima or saddles. RPBE has no dispersion term, so can put a state that dispersion binds, as it does a large adsorbed molecule, far too high.", "search": "Paths were searched with the potential PET-MAD (PET-MAD-S 1.6, learned from r²SCAN without spin), with D3(BJ) added. From 1 choice of reacting atoms it relaxed 112 poses with the bonds half made, tried to climb from 19 of them to saddles, and drove the bonds from 10 other starts, and found 7 paths, repeats included. One of the lowest paths was then tried in DFT. A lower path, or another reaction altogether, may exist. Any barrier between the gas and the path's start wasn't searched for in DFT.", "clusters": "A value “on a cluster” is the slab's in ωB97M-V, plus the named method's less ωB97M-V's on H12Si5, which is cut from each structure around the reacting atoms, with H on its 8 cut bonds. A gas is its own cluster. Those runs are our DFT code's, all-electron and scalar-relativistic, with the functionals in x2c-TZVPPall with added diffuse functions, and with no counterpoise correction. CCSD(T) is on restricted Hartree–Fock orbitals, with a frozen core and frozen natural orbitals, in x2c-TZVPPall, and MP2 adds the step to x2c-QZVPPall with diffuse functions, without extrapolating. Whatever the cluster leaves out, such as most of a molecule's binding by dispersion, stays the hybrid's. As a test of the cut, the change from r²SCAN+rVV10 to ωB97M-V in the reaction energy differs by 0.05 eV between cluster and slab, or 2% of that value.", "zero_point_terms": "They are harmonic, from the vibrations of 9 atoms at and around the reacting bonds, with all the others held. Each is for r²SCAN+rVV10's own states, and needn't suit a method whose value is between others."}, "known_errors": ["This sort of step hasn't been checked against measurements. Where 17 of our saddles' energies from the gas were set against experiments, mostly for small molecules on silicon and metals, r²SCAN+rVV10 was off by 0.38 eV on average (70% of their mean size), and too low in 16. On the same structures the error was 0.30 eV (55%) in rev-vdW-DF2, 0.28 eV (51%) in RPBE.", "In 94 random steps of this kind, a second search with two to four times the tries found a path more than 0.1 eV lower, or one with no barrier, in 6, where barriers averaged 1.0 eV. Six slower ones hadn't ended, and neither search can find a mechanism that wasn't among its routes.", "On our structures, mostly of non-metals, VASP's single points repeated 133 of r²SCAN+rVV10's barriers to 0.008 eV on average (1% of their mean size), and 159 reaction energies to 0.012 eV (1%). A finer k-mesh moved such values by under 0.01 eV on average (under 1%), and by 0.17 eV at most.", "Energies are electronic ones, extrapolated to no smearing, with no zero-point, thermal or entropy terms and no spin–orbit coupling. They hold for this slab and coverage, and the slab's size wasn't varied for this case."], "doubts": ["Some of these results are doubtful; see the notes after them."], "reacting_bonds": {"site_and_mechanism": "the Si atom enters the Si–H bond", "bonds_to_form": ["Si161–Si11", "Si161–H159"], "bonds_to_break": ["Si11–H159"]}, "outcome": "No barrier was found along this path. DFT followed it downhill to the reacted state. It starts 0.15 eV below the reactants apart, with the gas's nearest atom 3.1 Å from one of the surface's. The gas can also stay whole, as the adsorbed complex, and the barrier from that is unknown.", "values": [{"quantity": "barrier from the path's start to its end", "definition": "No saddle was found, in r²SCAN+rVV10. The other methods didn't test that.", "eV": {"r²SCAN+rVV10": 0.0}}, {"quantity": "adsorption energy", "definition": "The energy of the adsorbed complex less that of the reactants apart. It's negative where the gas binds, before it reacts. Only places near the reacting sites were searched.", "eV": {"r²SCAN+rVV10": -1.19, "CCSD(T) on a cluster": -0.9, "HSE06-D3(BJ)": -1.28, "rev-vdW-DF2": -1.11, "RPBE": -0.61, "ωB97M-V": -0.93}, "agreement": "The slab's 4 methods with dispersion agree on the sign, and span 0.35 eV, or 29% of r²SCAN+rVV10's value. RPBE, without dispersion, has the same sign as r²SCAN+rVV10.", "zero_point_term_to_add_eV": {"r²SCAN+rVV10": 0.1}}, {"quantity": "reaction energy", "definition": "The energy of the path's end less that of the reactants apart. It's negative where the step releases energy. The product is the minimum in which this path ends, and may not be the lowest.", "eV": {"r²SCAN+rVV10": -2.98, "CCSD(T) on a cluster": -2.74, "HSE06-D3(BJ)": -3.04, "rev-vdW-DF2": -2.75, "RPBE": -2.46, "ωB97M-V": -2.68}, "agreement": "The slab's 4 methods with dispersion agree on the sign, and span 0.36 eV, or 12% of r²SCAN+rVV10's value. RPBE, without dispersion, has the same sign as r²SCAN+rVV10.", "zero_point_term_to_add_eV": {"r²SCAN+rVV10": 0.15}}], "states": {"about": "All of these are r²SCAN+rVV10's, unless a key names another method. An atom's number is its place in the cell, and a bonded neighbour is any atom within about 1.3 times the sum of the covalent radii, which at a saddle can be a mere contact. Energies count from the surface before the step, with any arriving gas far away. Stiff vibrations are the harmonic ones above 1300 cm⁻¹, of the atoms around the reacting bonds alone. Bader's charges are left out where their basins were doubtful, and on a slab with covalent bonds between like atoms, where their signs can mislead. Löwdin's are on another scale, and are too positive by the electrons that their orbitals miss, as their mean shows. A slab's gap and edges are those of the whole thin slab at its k-points, surface states and underside included, so they aren't the material's own. Those points omit Γ, so they can overstate even the slab's gap, and serve only to compare states. Where a molecule has no bound empty level, its LUMO is a state of its box. The dipole is the whole cell's, and is positive where its positive end is on top.", "in_order": [{"state": "the surface before the step", "is": "a minimum", "lengths_Å": {"Si11–H159": 1.49}, "stiff_vibrations_per_cm": [2159, 2165], "bonded_neighbours_Å": {"Si11": "H159 1.49, Si23 2.33, Si27 2.33, Si12 2.40", "H159": "Si11 1.49"}, "loewdin_charges_e": {"Si11": 0.15, "H159": -0.04, "mean of all atoms": 0.04}, "gap_eV": {"r²SCAN+rVV10": 1.74, "HSE06-D3(BJ)": 2.22}, "band_edges_from_the_vacuum_eV": {"r²SCAN+rVV10": {"highest_filled": -5.13, "lowest_empty": -3.39}, "HSE06-D3(BJ)": {"highest_filled": -5.39, "lowest_empty": -3.17}}, "dipole_e_Å": 0.26}, {"state": "the arriving gas", "is": "a molecule of SiH₂", "stiff_vibrations_per_cm": [2040, 2044], "bonded_neighbours_Å": {"Si161": "H163 1.52, H162 1.52"}, "loewdin_charges_e": {"Si161": 0.29, "mean of all atoms": 0.05}, "homo_lumo_gap_eV": {"r²SCAN+rVV10": 2.58, "HSE06-D3(BJ)": 3.01}}, {"state": "the adsorbed complex", "is": "a minimum off the path, the lowest that was found with the gas whole, which may lie at another site", "energy_eV": -1.19, "lengths_Å": {"Si161–H159": 1.62, "Si161–Si11": 2.75}, "stiff_vibrations_per_cm": [1615, 2061, 2073, 2160], "bonded_neighbours_Å": {"Si11": "H159 1.70, Si23 2.31, Si27 2.31, Si12 2.41, Si161 2.75", "H159": "Si161 1.62, Si11 1.70", "Si161": "H162 1.51, H163 1.51, H159 1.62, Si11 2.75"}, "loewdin_charges_e": {"Si11": 0.24, "H159": -0.04, "Si161": 0.12, "mean of all atoms": 0.04}, "gap_eV": {"r²SCAN+rVV10": 1.73, "HSE06-D3(BJ)": 2.21}, "dipole_e_Å": 0.11}, {"state": "the path's start", "is": "no minimum, but the point from which DFT's free relaxation began, as the potential's search placed it", "energy_eV": -0.15, "lengths_Å": {"Si161–Si11": 4.24, "Si161–H159": 3.06, "Si11–H159": 1.5}}, {"state": "the path's end", "is": "a minimum", "energy_eV": -2.98, "lengths_Å": {"Si161–Si11": 2.34, "Si161–H159": 1.49, "Si11–H159": 3.2}, "stiff_vibrations_per_cm": [2156, 2203, 2213, 2217], "bonded_neighbours_Å": {"Si11": "Si23 2.33, Si27 2.33, Si161 2.34, Si12 2.40", "H159": "Si161 1.49", "Si161": "H159 1.49, H162 1.49, H163 1.49, Si11 2.34"}, "loewdin_charges_e": {"Si11": 0.0, "H159": -0.07, "Si161": 0.41, "mean of all atoms": 0.04}, "gap_eV": {"r²SCAN+rVV10": 1.74, "HSE06-D3(BJ)": 2.22}, "dipole_e_Å": 0.25}]}, "structures": {"about": "Positions in Å of the reacting groups and the atoms that hold them, with the vacuum along +z. The slab is periodic in its plane, so two bonded atoms may be printed a cell apart. The minima and saddles are r²SCAN+rVV10's.", "the path's start": "Si11 8.14 7.47 15.21; Si12 10.54 7.46 15.20; Si23 7.55 5.60 13.96; Si27 7.55 9.33 13.94; H159 7.59 7.50 16.61; Si161 8.50 8.82 19.22; H162 9.36 10.03 18.84; H163 9.74 8.01 19.54", "the path's end": "Si11 8.13 7.46 15.22; Si12 10.53 7.46 15.19; Si23 7.55 5.59 13.94; Si27 7.55 9.32 13.94; H159 5.89 7.41 17.50; Si161 7.38 7.44 17.43; H162 7.87 8.66 18.13; H163 7.92 6.24 18.12"}, "notes_on_the_results": {"doubts": ["The single point of the arriving gas has a force of 0.24 eV/Å, where the run that made its structure had 0.01."]}, "run_times": ["relaxations with the learned potential PET-MAD and D3(BJ) (160 atoms): 23 s on 8 vCPUs (AMD EPYC).", "search for the step's paths with the learned potential PET-MAD and D3(BJ) (163 atoms): 3,914 s on 16 vCPUs (AMD EPYC).", "r²SCAN+rVV10 relaxation in our DFT code, with the learned potential PET-MAD choosing the steps, 3 runs (160 to 163 atoms): 72 to 250 s each on 16 vCPUs (AMD EPYC).", "r²SCAN+rVV10 single point in our DFT code, with a search for lower electronic states, 5 runs (160 to 163 atoms): 131 to 648 s each on 16 vCPUs (AMD EPYC).", "r²SCAN+rVV10 relaxation of a molecule in our DFT code, with the learned potential PET-MAD choosing the steps (3 atoms): 16 s on 8 vCPUs (AMD EPYC).", "r²SCAN+rVV10 single point of a molecule in our DFT code, with a search for lower electronic states (3 atoms): 55 s on 8 vCPUs (AMD EPYC).", "r²SCAN+rVV10 search for saddles and their ends in our DFT code, with the learned potential PET-MAD choosing the steps (163 atoms): 397 s on 16 vCPUs (AMD EPYC).", "rev-vdW-DF2 single point of a molecule in our DFT code, with a search for lower electronic states (3 atoms): 14 s on 8 vCPUs (AMD EPYC).", "RPBE single point of a molecule in our DFT code, with a search for lower electronic states (3 atoms): 8 s on 8 vCPUs (AMD EPYC).", "HSE06-D3(BJ) single point of a molecule in our DFT code, with a search for lower electronic states (3 atoms): 20 s on 8 vCPUs (AMD EPYC).", "ωB97M-V single point of a molecule in our DFT code, with a search for lower electronic states (3 atoms): 45 s on 8 vCPUs (AMD EPYC).", "rev-vdW-DF2 single point in our DFT code, with a search for lower electronic states (160 atoms): 97 s on 16 vCPUs (AMD EPYC).", "RPBE single point in our DFT code, with a search for lower electronic states (160 atoms): 101 s on 16 vCPUs (AMD EPYC).", "HSE06-D3(BJ) single point in our DFT code, with a search for lower electronic states (160 atoms): 19 s on one H200.", "ωB97M-V single point in our DFT code, with a search for lower electronic states (160 atoms): 62 s on one H200.", "rev-vdW-DF2 single points on 2 structures in our DFT code, with a search for lower electronic states (163 atoms): 206 s on 16 vCPUs (AMD EPYC).", "RPBE single points on 2 structures in our DFT code, with a search for lower electronic states (163 atoms): 159 s on 16 vCPUs (AMD EPYC).", "HSE06-D3(BJ) single points on 2 structures in our DFT code, with a search for lower electronic states (163 atoms): 45 s on one H200.", "ωB97M-V single points on 2 structures in our DFT code, with a search for lower electronic states (163 atoms): 132 s on one H200.", "r²SCAN+rVV10 force constants by finite differences in our DFT code, 3 runs (160 to 163 atoms): 591 to 897 s each on 16 vCPUs (AMD EPYC, Intel Xeon).", "r²SCAN+rVV10 force constants by finite differences in our DFT code (3 atoms): 43 s on 8 vCPUs (AMD EPYC).", "single points of a molecule or a capped cluster in HSE06-D3(BJ), ωB97M-V, r²SCAN+rVV10, in a triple-zeta basis, in our DFT code, 4 runs (3 to 17 atoms): 4 to 20 s each on 8 vCPUs (AMD EPYC, Intel Xeon).", "CCSD(T) of a molecule or a capped cluster in a triple-zeta basis, with MP2 in a quadruple-zeta one, in our DFT code, 4 runs (3 to 17 atoms): 5 to 61 s each on 8 vCPUs (AMD EPYC)."]}